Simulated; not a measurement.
{"formula": "BaSr2SnSe4", "space_group": "Imma", "property": "effective masses", "method": {"name": "r²SCAN+rVV10 without spin–orbit coupling or phonons, as the bare bands' conductivity masses, averaged over each edge's carriers at 300 K", "program": "The DFT code and BoltzTraP2 26.3.1", "known_error": "In our tests against HSE06 with spin–orbit coupling, r²SCAN's mean masses were 8% off for the electrons of 12 semiconductors and 13% off for the holes of nine, which were mostly too light."}, "notes": ["A carrier's mass is the harmonic mean over directions.", "The distance to the next band is the least at one k-point, among the states within 0.1 eV of the edge.", "Spin–orbit coupling on its heavy atoms can change the masses markedly.", "Coordinates of k are in the reciprocal axes of the conventional cell.", "The remaining notes are on the crystal's structure and ground state.", "The gap in r²SCAN+rVV10 is typically 20 to 30% too narrow, by our tests."], "structure": {"cell": {"a": 8.906, "b": 8.899, "c": 12.582}, "sites": [["Ba", "4a", 0, 0, 0], ["Sr", "4b", 0, 0, 0.5], ["Sr", "4c", 0.25, 0.25, 0.25], ["Sn", "4d", 0.25, 0.25, 0.75], ["Se", "8h", 0, 0.0034, 0.7452], ["Se", "8i", 0.2402, 0.25, 0.5017]], "relaxed_in": "r²SCAN+rVV10", "starting_structure": "a calculated one from the Alexandria database"}, "values": {"electron_mass_mₑ": 0.36, "electron_masses_by_direction_mₑ": {"along a": 0.2, "along b": 0.47, "along c": 0.76}, "electron_density_of_states_mass_mₑ": 0.65, "effective_density_of_conduction_states_at_300_K_per_cm3": 1.3e+19, "conduction_bottom_at": "zone-boundary point k = (0, 0.5, 0.5)", "distance_to_the_next_conduction_band_eV": 0.09, "hole_mass_mₑ": 1.2, "hole_masses_by_direction_mₑ": {"along b": 0.68, "along a": 1.4, "along c": 4.2}, "hole_density_of_states_mass_mₑ": 2.6, "effective_density_of_valence_states_at_300_K_per_cm3": 1.1e+20, "valence_top_at": "zone-boundary point k = (0, 0.5, 0.5)", "distance_to_the_next_valence_band_eV": 0.1}, "ground_state": {"method": "r²SCAN+rVV10", "program": "dft", "energy_above_hull_meV_per_atom": 69, "magnetic_order": "none"}, "run_times": {"this_property": ["r²SCAN+rVV10 single point with band energies, 6 runs (16 atoms, 3×3×3 k-mesh): from 11 s (bands at 27 k-points) to 47 s (bands at 320 k-points) on 16 vCPUs (AMD EPYC), summing to 3.0 min.", "BoltzTraP2, band interpolation and Boltzmann transport (16 atoms, 6 bands, 598 irreducible k-points): 9 s on 4 vCPUs (AMD EPYC).", "Together these used 48 vCPU-minutes."]}}